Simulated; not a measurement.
{"formula": "Sr2CdWO6", "space_group": "P2_1/c", "property": "electric field gradients and quadrupole couplings", "method": {"name": "r²SCAN", "program": "dft", "known_error": "In our tests on 74 crystals, 83 quadrupole couplings of various elements lay typically 10% from the measured ones, and within 25% four times in five, though small ones can be far off."}, "notes": ["The gradients are for atoms at rest. Vzz is the tensor's principal value of largest size. A coupling is the size of eQVzz/h, for the isotope's tabulated quadrupole moment Q (Stone, IAEA, INDC(NDS)-0833, 2021). A site's number counts its element's sites in the structure's order.", "Spin–orbit coupling is left out, which can move the gradients at and beside W. In our tests it moved some heavy elements' by next to nothing, and Bi's in Bi₂Se₃ by over half.", "We haven't compared a gradient at W with measurement, so the known error doesn't cover it.", "The remaining notes are on the crystal's structure and ground state.", "In a wide-gap oxide of Ti, V, Nb, Ta, Mo or W, the gap in r²SCAN is typically 0 to 15% below the measured edge of absorption, by our tests.", "With spin–orbit coupling a gap in r²SCAN is usually too narrow, so it needn't be nearer the real one than the gap without."], "caution": "Some of these results are doubtful; see the notes after them.", "values": {"sites": {"Sr": {"Vzz_1e21_V_per_m2": -4.4, "asymmetry": 0.28, "isotope": "87Sr", "quadrupole_coupling_size_MHz": 32.4, "highest_NQR_line_MHz": 5.37}, "Cd": {"Vzz_1e21_V_per_m2": -1.57, "asymmetry": 0.87}, "W": {"Vzz_1e21_V_per_m2": -2.09, "asymmetry": 0.75}, "O1": {"Vzz_1e21_V_per_m2": 2.77, "asymmetry": 0.46, "Vzz_axis": "at 18° to its shortest bond (to W)", "isotope": "17O", "quadrupole_coupling_size_MHz": 1.72, "highest_NQR_line_MHz": 0.495}, "O2": {"Vzz_1e21_V_per_m2": 2.83, "asymmetry": 0.46, "Vzz_axis": "at 20° to its shortest bond (to W)", "isotope": "17O", "quadrupole_coupling_size_MHz": 1.75, "highest_NQR_line_MHz": 0.506}, "O3": {"Vzz_1e21_V_per_m2": 3.03, "asymmetry": 0.09, "Vzz_axis": "at 21° to its shortest bond (to W)", "isotope": "17O", "quadrupole_coupling_size_MHz": 1.88, "highest_NQR_line_MHz": 0.562}}}, "structure": {"cell": {"a": 5.734, "b": 5.853, "c": 9.958, "beta": 125.19}, "sites": [["Sr", "4e", 0.2394, 0.0436, 0.7486], ["Cd", "2a", 0, 0, 0], ["W", "2d", 0.5, 0, 0.5], ["O", "4e", 0.1907, 0.187, 0.4609], ["O", "4e", 0.2702, 0.7314, 0.4531], ["O", "4e", 0.3536, 0.0266, 0.2718]], "relaxed_in": "r²SCAN", "starting_structure": "a calculated one from the Materials Project"}, "ground_state": {"method": "r²SCAN", "program": "dft", "energy_above_hull_meV_per_atom": 0, "magnetic_order": "none"}, "notes_on_the_results": {"notes": ["By Löwdin's projections, O1's p orbital along the axis of Vzz holds 1.64 electrons, and the two across it 1.69 each on average; O2's p orbital along the axis of Vzz holds 1.64 electrons, and the two across it 1.69 each on average; O3's p orbital along the axis of Vzz holds 1.64 electrons, and the two across it 1.69 each on average. These counts move charge from anions to cations, so they compare only between sites with like neighbours, and to about 0.03 electron. In our tests an imbalance of under 0.2 electron followed the gradient poorly.", "Where the asymmetry is near 1, Vzz's sign and axis say little."]}, "run_times": {"this_property": ["r²SCAN single point with electric field gradients (20 atoms, 150 k-points): 10 s on 16 vCPUs (AMD EPYC).", "r²SCAN single point (20 atoms, 150 k-points): 14 s on 16 vCPUs (AMD EPYC).", "Together these used 6.4 vCPU-minutes."]}}